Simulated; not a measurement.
{"formula": "Rb5AgO2(CO3)", "space_group": "Pmm2", "property": "band gap", "method": {"name": "HSE06, without phonons or spin–orbit coupling, but for the values that name the coupling", "program": "dft", "known_error": "In our tests on 80 compounds of Cu or Ag, HSE06 missed the measured gap by 0.35 eV on average, and was usually too narrow."}, "notes": ["Coordinates of k are in the reciprocal axes of the conventional cell."], "structure": {"cell": {"a": 5.388, "b": 9.552, "c": 5.568}, "sites": [["Rb", "1a", 0, 0, 0], ["Rb", "2g", 0, 0.2572, 0.4647], ["Rb", "2h", 0.5, 0.263, 0.9493], ["Ag", "1b", 0, 0.5, 0.9648], ["C", "1c", 0.5, 0, 0.5051], ["O", "1c", 0.5, 0, 0.7375], ["O", "2g", 0, 0.2898, 0.9653], ["O", "2h", 0.5, 0.1178, 0.3896]], "relaxed_in": "r²SCAN+rVV10", "starting_structure": "a calculated one, made by putting other elements into a structure from the Materials Project or the Crystallography Open Database and relaxing it with the learned potential PET-OMat"}, "values": {"band_gap_eV": 2.47, "gap_type": "indirect, but nearly direct", "valence_top_at": "zone-boundary point k = (0, 0.5, 0)", "conduction_bottom_at": "Γ", "least_direct_gap_eV": 2.49, "least_direct_gap_at": "Γ", "band_gap_with_spin_orbit_eV": 2.46}, "ground_state": {"method": "r²SCAN+rVV10", "program": "dft", "energy_above_hull_meV_per_atom": 57, "band_gap_eV": 1.39, "magnetic_order": "none"}, "notes_on_the_results": {"notes": ["The gap with spin–orbit coupling is HSE06's, less the 0.01 eV that the coupling takes from the gap in r²SCAN on this structure."]}, "run_times": {"this_property": ["HSE06 single point with band energies (12 atoms, 75 k-points, bands at 7 k-points): 36 s on 16 vCPUs (AMD EPYC).", "r²SCAN single point, 2 runs (12 atoms): 10 s (36 k-points) and 22 s (144 k-points) on 4 vCPUs (Intel Xeon).", "r²SCAN single point with band energies (12 atoms, 36 k-points, bands at 71 k-points): 24 s on 16 vCPUs (Intel Xeon).", "r²SCAN single point with band energies (12 atoms, 36 k-points, bands at 28 k-points): 22 s on 4 vCPUs (Intel Xeon).", "r²SCAN+SOC single point with band energies (12 atoms, 36 k-points, with a search for the band edges over many further k-points): 50 s on 16 vCPUs (Intel Xeon).", "Together these used 33 vCPU-minutes.", "Of these, the runs added for a study of the band edges with spin–orbit coupling (methods run: r²SCAN, r²SCAN+SOC) used 23 vCPU-minutes.", "A calculation may also rest on runs that weren't added for it."]}}